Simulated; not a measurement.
{"formula": "Hf2Fe", "space_group": "Fd-3m", "property": "Bader charges", "method": {"name": "r²SCAN, with Bader's analysis of the density", "program": "our DFT code", "known_error": "In our tests on over 100 crystals, our DFT code's and VASP's mean charges of an element differed by 0.01 e in the median, and by about 0.3 e at most, in perchlorates, where our DFT code's match a calculation with all the electrons."}, "notes": ["Sites are numbered by element in the order of the structure's list, and are given only where an element's atoms differ by 0.05 e or more.", "A Bader charge is not an oxidation state: in a salt it's usually smaller, and in an alloy it also counts how the atoms share the space.", "Our own script averages the atoms' charges, and gives any maximum of the density on a bond between two like atoms of a non-metal or metalloid to those atoms.", "Electrons between the atoms, as in an electride, count as an atom's unless the density has a maximum there.", "The values leave out spin–orbit coupling.", "The remaining notes are on the crystal's structure and ground state.", "r²SCAN puts the magnetic metals Cr, Fe and Co too low in energy beside many of their compounds, so one that has been made can seem unstable, most of all where that element is among its competing phases.", "r²SCAN can give a metal moments that are too large, or that the real one lacks, and can choose the wrong order."], "caution": "The crystal's structure or ground state is in some doubt; see the notes after the results.", "structure": {"origin_choice": 2, "cell": {"a": 12.056}, "sites": [["Hf", "16c", 0, 0, 0], ["Hf", "48f", 0.4358, 0.125, 0.125], ["Fe", "32e", 0.2132, 0.2132, 0.2132]], "relaxed_in": "r²SCAN", "starting_structure": "a measured one from the Crystallography Open Database"}, "values": {"mean_charges_e": {"Hf": 0.81, "Fe": -1.61}, "charges_of_unlike_sites_e": {"Hf1": 0.84, "Hf2": 0.79}, "mean_basin_volumes_Å3": {"Hf": 17.5, "Fe": 19.7}}, "ground_state": {"method": "r²SCAN", "program": "our DFT code", "energy_above_hull_meV_per_atom": 81, "magnetic_order": "antiferromagnetic"}, "notes_on_the_results": {"notes": ["The remaining notes are on the crystal's structure and ground state.", "In its magnetic order, a distortion strains the crystal by up to 0.2% and shifts atoms by up to 0.03 Å, which is averaged out in the structure that is given."]}, "run_times": {"this_property": ["Our DFT code, r²SCAN single point with Bader charges (48 atoms, 108 k-points, spin-polarised): 23 min on 16 vCPUs (AMD EPYC)."]}}